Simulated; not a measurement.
{"formula": "Na2AuBi", "space_group": "Cmcm", "property": "surface energy and band edges", "of": {"face": "(1 1 0)", "termination": "half a plane of Na, with Bi at 1.09 Å beneath it as cut"}, "method": {"name": "r²SCAN+rVV10 on a slab, with HSE06 for the band edges that are marked so", "program": "dft", "known_error": "In our tests on ten faces, ionisation energies were on average 0.4 eV off in HSE06 and 0.8 in r²SCAN, and up to 1.1 and 1.7 too low (MgO), and seven faces' affinities 0.3 and 0.4 eV off on average, and up to 0.9 and 1.2; the surface energy is untested."}, "notes": ["The cut leaves half of one plane on each side, and a face that ends in a whole plane can have very different values.", "The slab is bare and stoichiometric. A learned potential (PET-OMat) chose its cut and starting positions, from which r²SCAN+rVV10 relaxed it, with its middle held. A reconstruction may have been missed.", "The remaining notes are on the crystal's structure and ground state.", "The ground state's two gaps alone don't show whether spin–orbit coupling has inverted the bands.", "Without spin–orbit coupling, the gap in r²SCAN+rVV10 of a compound of Pb, Bi or Po can be far wider than the real one, as it is in PbTe and Bi₂Te₃.", "With spin–orbit coupling a gap in r²SCAN+rVV10 is usually too narrow, unless the bands are inverted, so it needn't be nearer the real one than the gap without."], "caution": "Some of these results are doubtful; see the notes after them.", "structure": {"cell": {"a": 9.35, "b": 7.644, "c": 5.822}, "sites": [["Na", "8g", 0.1798, 0.3265, 0.25], ["Au", "4a", 0, 0, 0], ["Bi", "4c", 0, 0.6913, 0.25]], "relaxed_in": "r²SCAN+rVV10", "starting_structure": "a calculated one from the Materials Project", "slab": {"atoms": 32, "thickness_A": 23.7, "surface_cell": {"a": 5.82, "b": 6.04, "gamma": 90.0}}}, "values": {"surface_energy_J_per_m2": 0.41, "ionisation_energy_eV": 3.4, "electron_affinity_eV": 2.91, "ionisation_energy_hse06_eV": 3.54, "electron_affinity_hse06_eV": 2.89, "gap_at_face_eV": 0.49, "tensile_surface_stress_averaged_over_directions_N_per_m": 0.0, "outer_atoms_move_out_from_slab_middle_A": {"Na": -0.66}}, "ground_state": {"method": "r²SCAN+rVV10", "program": "dft", "energy_above_hull_meV_per_atom": 0, "magnetic_order": "none"}, "notes_on_the_results": {"notes": ["The cut breaks 17.1 Na–Bi (3.26 to 3.36 Å) bonds per nm², besides 11.4 Na–Au (3.34 Å) and 11.4 Na–Na (3.36 to 3.40 Å) contacts, for the two new faces together.", "The values leave out spin–orbit coupling, which takes the crystal's gap from 0.49 to 0.24 eV, and can move both band edges. If it inverts the bands, the real face may have states that cross the gap.", "The remaining notes are on the crystal's structure and ground state.", "Learned potentials relaxed some other structures of this formula and put them higher, and DFT didn't calculate them, so one may still be lower."]}, "run_times": {"this_property": ["The learned potential PET-OMat, first guess at the structure, which DFT may not use (8 atoms): 7 s on 4 vCPUs (AMD EPYC).", "The learned potential PET-OMat, screening and relaxations of candidate slabs, 3 runs (at most 128 atoms): from 58 s (1 face) to 4.6 min (15 faces) on 16 vCPUs (Intel Xeon), summing to 6.7 min.", "r²SCAN+rVV10 relaxation in a fixed cell, 8 runs (cell with vacuum): from 13 s (24 atoms, 12 k-points, 4 steps) to 47 s (48 atoms, 8 k-points, 4 steps) on 16 vCPUs (AMD EPYC), summing to 4.1 min.", "r²SCAN+rVV10 single point, 10 runs (cell with vacuum): from 14 s (24 atoms, 20 k-points) to 30 s (48 atoms, 15 k-points) on 16 vCPUs (AMD EPYC), summing to 3.4 min.", "r²SCAN+rVV10 single point, 5 runs: from 13 s (8 atoms, 160 k-points) to 19 s (24 atoms, 9 k-points, cell with vacuum) on 4 vCPUs (AMD EPYC), summing to 77 s.", "r²SCAN+rVV10 single point with band energies, 4 runs (cell with vacuum): from 30 s (32 atoms, 25 k-points, bands at 22 k-points) to 54 s (48 atoms, 15 k-points, bands at 18 k-points) on 16 vCPUs (AMD EPYC), summing to 2.9 min.", "r²SCAN+rVV10 single point with band energies (8 atoms, 105 k-points, bands at 1 k-point): 10 s on 4 vCPUs (AMD EPYC).", "HSE06 single point with band energies (8 atoms, 105 k-points, bands at 10 k-points): 29 s on 16 vCPUs (AMD EPYC).", "HSE06 single point, 4 runs (cell with vacuum): from 33 s (24 atoms, 9 k-points) to 2.5 min (32 atoms, 6 k-points) on 16 vCPUs (AMD EPYC), summing to 5.5 min.", "Together these used 6.2 vCPU-hours.", "These runs were for 4 cuts of its faces together."]}}